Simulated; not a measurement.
{"step": "HCN* → CH* + N*", "face": "W(110)", "about": "Part of a network of reactions for the thermal atomic layer deposition of W on itself. The slab was cut from the crystal at rev-vdW-DF2's lattice (a = 3.172 Å), and is 6.7 Å thick, with its lowest 50% of atoms held. In rev-vdW-DF2's tests of this slab with Cl, CO and an adatom, a finer k-mesh than the energies' moved an energy of adsorption by up to 0.04 eV (2.1%), a wider cell (where the site was the same) by 0.010 eV (0.5%), and more held layers by 0.02 eV (0.8%), where the percentages are of those energies' mean size.", "method": "Plane-wave PAW DFT in our DFT code. rev-vdW-DF2 made the structures and vibrations, from starts that learned potentials proposed, and r²SCAN+rVV10, optB88-vdW and RPBE are single points on those structures. optB88-vdW is close kin to rev-vdW-DF2, so their agreement shows little, and RPBE has no dispersion, so it binds large fragments too weakly. A star marks what is adsorbed. Each fragment is alone in its cell on a clean face, where a film that grows is crowded and rough. Energies are electronic, with no zero-point energy unless they say so. The slab is W64, with its lowest 32 atoms held, in a cell of 1.14 nm² by 22.5 Å, with a dipole correction. Its k-mesh is 3×3 for structures and 3×3 for energies, which are extrapolated from a Gaussian smearing of 0.2 eV. Each energy had a search for lower electronic states. rev-vdW-DF2's also tested for a magnet, and the other methods have spin only where it found one. Wavenumbers are with the slab held still, so by the reduced mass the stretch of a bond to one of its atoms is too low, by up to about half where that atom is much the lighter. Reactants and products are each at their lowest found, and apart, from runs that aren't among those timed here. Free molecules and solids were relaxed in rev-vdW-DF2 too, in cells and meshes of their own, and each method has one cutoff for them and the slab. Atoms count as bonded within 1.22 times the sum of their covalent radii plus 0.1 Å, and hollows of different stacking aren't told apart.", "search": "The learned potential PET-MAD began 18 scans and 40 guesses with the bonds half made, and refined the lowest, which it also tried at 24 other places. Another learned potential climbed from 32 copies of the lowest tops. DFT tried 2 of the lowest paths, and a lower one may exist. Moves between sites and conformers are taken to be faster than the step. One calculator jumped between all these structures, which is the likely cause of any warning on its trajectory's energy.", "known_errors": ["Against 15 barriers of small molecules on Ru, Rh, Ir and NiAl, derived from measurements (three are those of functionals that match molecular beams, one of them RPBE), the mean absolute error was 0.41 eV (46% of the mean size) in rev-vdW-DF2, 0.50 (55%) in r²SCAN+rVV10, 0.35 (39%) in optB88-vdW and 0.16 (18%) in RPBE. On average rev-vdW-DF2 put the 7 from the gas 0.56 eV (77%) too low, the 5 splittings on the surface 0.29 eV (31%) too low and the 3 recombinations 0.28 eV (22%) too high. In rev-vdW-DF2, 29 differences between them of over 0.2 eV (0.87 on average) were 58% off, and 86% had the right sign. So rev-vdW-DF2 missed our pass mark (0.2 eV and 25%, with differences under 50% off and 85% right in sign). RPBE met it. Trends between faces are barely tested. No measured case had a halogen, a precursor or a large ligand, or was on Mo or a silicide.", "A random 162 steps were searched again on PET-MAD alone, about three times as hard and from another seed. In rev-vdW-DF2 its top was over 0.1 eV lower (about 14% of a typical barrier) in 24, and that much higher in 11. Only 10 of the lower ones were converged saddles that lead to the products, and those were at most 0.5 eV lower.", "As a test of the program alone, VASP made r²SCAN+rVV10 single points on the same structures for 1099 steps of smaller fragments without spin. Its barriers differed from our DFT code's by a mean 0.004 eV (0.6% of their mean size), and by at most 0.03."], "outcome": "The top is a saddle that was converged on DFT's forces, with a negative curvature along its mode. DFT relaxations from its two sides gave the structures before and after it. Those could stop at 0.05 eV/Å, so either may be a shelf and no true minimum.", "top_above_the_reactants_eV": {"rev-vdW-DF2": 0.97, "r²SCAN+rVV10": 1.04, "optB88-vdW": 0.92, "RPBE": 0.98, "range": "0.12 eV, 12% of their mean size (0.12 eV without RPBE)"}, "top_above_the_free_molecule_eV": {"rev-vdW-DF2": -2.64, "r²SCAN+rVV10": -3.02, "optB88-vdW": -2.52, "RPBE": -1.89, "range": "1.13 eV, 45% of their mean size (0.50 eV without RPBE)", "signs": "agree"}, "reaction_energy_eV": {"rev-vdW-DF2": -0.8, "r²SCAN+rVV10": -0.92, "optB88-vdW": -0.84, "RPBE": -0.83, "range": "0.12 eV, 14% of their mean size (0.12 eV without RPBE)", "signs": "agree"}, "rates": {"about": "By transition-state theory, at kT/h over the highest in free energy of the top and the two sides, with no tunnelling, diffusion or count of equivalent paths. Where two fragments meet, a constant is per site, and is to be multiplied by both coverages. The adsorbate's atoms vibrate harmonically on a rigid slab, with imaginary modes and those under 50 cm⁻¹ raised to that, which understates the entropy of what is loosely bound.", "°C": [200, 300, 400], "forward": {"rev-vdW-DF2_zero_point_change_to_the_top_eV": -0.07, "rev-vdW-DF2_prefactor_over_the_top_at_300_°C_per_s": "9.9e+12", "log10_rate_constant_per_s": {"rev-vdW-DF2": [3.3, 5.0, 6.3], "r²SCAN+rVV10": [2.6, 4.5, 5.8], "optB88-vdW": [3.9, 5.5, 6.7], "RPBE": [3.2, 5.0, 6.2], "range": [1.3, 1.0, 0.9], "range_without_RPBE": [1.3, 1.0, 0.9]}}, "backward": {"rev-vdW-DF2_zero_point_change_to_the_top_eV": -0.01, "rev-vdW-DF2_prefactor_over_the_top_at_300_°C_per_s": "5.8e+12", "log10_rate_constant_per_s": {"rev-vdW-DF2": [-6.0, -2.7, -0.4], "r²SCAN+rVV10": [-8.1, -4.4, -1.9], "optB88-vdW": [-5.9, -2.6, -0.3], "RPBE": [-6.4, -3.0, -0.7], "range": [2.2, 1.8, 1.6], "range_without_RPBE": [2.2, 1.8, 1.6]}}, "from_the_gas": {"about": "Of an ideal gas that is trapped at every collision, and then either leaves or takes this step, on 15 sites a nm².", "collisions_per_site_and_s_at_10_Pa": [16000.0, 14000.0, 13000.0], "log10_chance_per_collision": {"rev-vdW-DF2": [0.0, 0.0, 0.0], "r²SCAN+rVV10": [0.0, 0.0, 0.0], "optB88-vdW": [0.0, 0.0, 0.0], "RPBE": [0.0, 0.0, 0.0], "range": [0.0, 0.0, 0.0], "range_without_RPBE": [0.0, 0.0, 0.0]}}}, "in_rev-vdW-DF2": {"apart": {"HCN*": "C to 3 W; N to 3 W", "CH*": "C to 4 W", "N*": "N to 3 W"}, "along_the_path": {"before": {"eV_against_the_top_on_the_structures_mesh": -0.97, "parting_C1–N3_Å": 1.39, "bonded": "C to 3 W; N to 3 W"}, "top": {"eV_against_the_top_on_the_structures_mesh": 0.0, "parting_C1–N3_Å": 2.0, "bonded": "C to 2 W; N to 3 W"}, "after": {"eV_against_the_top_on_the_structures_mesh": -1.71, "parting_C1–N3_Å": 3.32, "bonded": "C to 4 W; N to 3 W"}}, "at_the_top": {"bonds_to_the_slab_Å": {"C1–W(s)": [2.05, 2.08], "N3–W(s)": [1.98, 1.99, 2.24]}, "own_bonds_Å": {"C1–H2": 1.09}, "bader_charge_e": -1.76, "bader_charges_e": {"C1": -0.69, "H2": 0.1, "N3": -1.17}, "work_function_eV": {"clean": 5.02, "with_it": 4.95}, "d_band_centre_of_the_bonded_atoms_when_clean_eV": 0.0, "largest_move_of_a_slab_atom_Å": 0.11, "wavenumbers_cm-1": "392i 229 372 464 535 606 675 861 3056", "structure_Å": "C1 0.00 0.00 1.52; H2 -0.03 -0.01 2.62; N3 -1.04 1.69 1.25; W(s) -1.47 -0.17 0.07; W(s) 1.41 -0.19 0.04; W(s) -2.43 2.44 0.05; W(s) 0.40 2.40 0.09"}}, "notes": ["No barrier was sought between the gas and its adsorbed state."], "run_times": ["a search for a fragment's poses with the learned potential PET-MAD (67 atoms): 98 s on 16 vCPUs (AMD EPYC).", "a search for a step's saddles with the learned potential PET-MAD (67 atoms): 580 s on 16 vCPUs (AMD EPYC).", "rev-vdW-DF2 search for a saddle and its ends in our DFT code, with the learned potential PET-MAD choosing the steps (67 atoms): 2,818 s on 16 vCPUs (Intel Xeon).", "rev-vdW-DF2 relaxation of a slab in our DFT code (64 atoms): 78 s on 16 vCPUs (Intel Xeon).", "rev-vdW-DF2 single point on a slab in our DFT code, with a search for lower electronic states, 3 runs (64 to 67 atoms): 35 to 337 s each on 16 vCPUs (AMD EPYC).", "r²SCAN+rVV10 single point on a slab in our DFT code, with a search for lower electronic states, 2 runs (64 to 67 atoms): 136 to 196 s each on 16 vCPUs (AMD EPYC, Intel Xeon).", "optB88-vdW single point on a slab in our DFT code, with a search for lower electronic states, 2 runs (64 to 67 atoms): 47 to 75 s each on 16 vCPUs (AMD EPYC).", "RPBE single point on a slab in our DFT code, with a search for lower electronic states, 2 runs (64 to 67 atoms): 36 to 42 s each on 16 vCPUs (AMD EPYC).", "searches for saddles and their ends with a learned potential, and not DFT (67 atoms): 13 s on one shared H100.", "rev-vdW-DF2 force constants of an adsorbate by finite differences in our DFT code (67 atoms): 1,421 s on 16 vCPUs (Intel Xeon)."]}